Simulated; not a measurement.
{"formula": "Rb2Zn3PuF12", "space_group": "R-3m", "property": "magnetic ground state among collinear orders", "method": {"name": "r²SCAN", "program": "dft", "known_error": "On compounds of Ce, Yb and the actinides in our tests, it told rightly whether a magnet has a net moment or is an antiferromagnet in 29 of 41, and gave moments to 30 of 43 that have no magnetic order."}, "notes": ["The moments are spins alone, and a site's is that within a sphere whose radius is about 0.4 of its atom's shortest bond.", "The values with spin–orbit coupling rest on a further run, with no atom moved and the spins started along c. All the others leave it out. A small change in an actinide's spin doesn't show that the coupling matters little.", "A partly filled 5f shell has several states in r²SCAN, and a calculation can end in one that is up to 0.1 eV per atom above the lowest, with another gap and another ranking of the magnetic orders.", "The moments on plutonium are the spins alone, without the orbital moment, which opposes the spin and is usually as large or larger. The real moments on plutonium, and their order, may be quite different, or they may vanish.", "r²SCAN puts the filled 5f levels of plutonium too high and the empty ones too low, so the real gap may be much wider than r²SCAN's, as it was by 1.5 to 2 eV in our tests of three dioxides."], "caution": "Some of these results are doubtful; see the notes after them.", "values": {"magnetic_order": "ferromagnetic", "kind_of_order_is_decided_in_this_method": false, "net_moment_μB_per_formula_unit": 4.0, "magnetisation_T": 0.17, "site_moments_μB": {"Pu": 3.63}, "with_spin_orbit": {"sizes_of_spin_moments_μB": {"Pu": 3.48}, "net_spin_moment_μB_per_formula_unit": 3.86}, "without_it_on_the_same_k_points": {"sizes_of_spin_moments_μB": {"Pu": 3.63}, "net_spin_moment_μB_per_formula_unit": 4.0}, "list_of_orders": [{"order": "spins opposed in all of the Pu–Pu pairs at 6.96 Å", "energy_meV_per_magnetic_atom": -0.1}, {"order": "spins opposed in 2/3 of the Pu–Pu pairs at 6.96 Å", "energy_meV_per_magnetic_atom": 0.0}, {"order": "parallel spins", "energy_meV_per_magnetic_atom": 0}, {"order": "spins opposed in 1/3 of the Pu–Pu pairs at 6.96 Å", "energy_meV_per_magnetic_atom": 0.0}]}, "structure": {"cell": {"a": 7.521, "c": 16.328}, "sites": [["Rb", "6c", 0, 0, 0.3936], ["Zn", "9d", 0.5, 0, 0.5], ["Pu", "3a", 0, 0, 0], ["F", "18h", 0.1229, 0.8771, 0.1429], ["F", "18h", 0.1667, 0.8333, 0.9588]], "relaxed_in": "r²SCAN", "starting_structure": "a calculated one from the Alexandria database"}, "ground_state": {"method": "r²SCAN", "program": "dft", "energy_above_hull_meV_per_atom": 60}, "notes_on_the_results": {"notes": ["By their coarse meshes of k-points, the list's energies can be several meV off.", "The lowest orders that were compared lie within 1 meV per magnetic atom of each other, so in this method the crystal would order only below about 10 K, if at all, unless other pairs of spins couple more strongly.", "The crystal's relaxation moved far from the starting structure.", "The magnetic order is undecided, since the lowest states are too close to rank with confidence. One of them has opposed spins and no net moment, and the values are for another.", "This is the lowest state found from eight collinear starts. The list's distances and energies, per Pu, are from rougher runs with fewer k-points, on the structure relaxed from parallel spins. With the full k-points, and relaxed only where that promised a gain, the best other state lies within 0.1 meV per Pu of it."]}}